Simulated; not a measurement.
{"formula": "BeCr2S4", "space_group": "Fd-3m", "property": "band gap", "method": {"name": "HSE06, without phonons or spin–orbit coupling", "program": "dft", "known_error": "In our tests on 44 magnetic insulators of 3d metals, HSE06 missed the measured gap, mostly an edge of absorption, by 0.7 eV on average, and was usually too wide."}, "notes": ["Whether the gap is direct is judged in the zone of the magnetic cell, which is twice as large as the crystal's primitive cell and folds its bands.", "HSE06 can open a false gap in a magnetic chalcogenide, pnictide or intermetallic compound of V, Cr, Fe, Co or Ni that is really a metal, or make a real gap far too wide: in one of our tests three times the measured one.", "The remaining notes are on the crystal's structure and ground state.", "r²SCAN can choose the wrong magnetic order, or give one to a crystal that really has none."], "caution": "The crystal's structure or ground state is in some doubt; see the notes after the results.", "values": {"band_gap_eV": 2.17, "gap_type": "indirect", "least_direct_gap_eV": 2.3}, "structure": {"origin_choice": 2, "cell": {"a": 9.683}, "sites": [["Be", "8a", 0.125, 0.125, 0.125], ["Cr", "16d", 0.5, 0.5, 0.5], ["S", "32e", 0.2526, 0.2526, 0.2526]], "relaxed_in": "r²SCAN", "starting_structure": "a guess, made by putting other elements into another crystal's structure, and relaxing or resizing it with learned potentials"}, "ground_state": {"method": "r²SCAN", "program": "dft", "energy_above_hull_meV_per_atom": 0, "band_gap_eV": 1.55, "magnetic_order": "antiferromagnetic"}, "notes_on_the_results": {"notes": ["The remaining notes are on the crystal's structure and ground state.", "In its magnetic order, a distortion shifts atoms by up to 0.01 Å, which is averaged out in the structure that is given."]}, "run_times": {"this_property": ["HSE06 single point with band energies (28 atoms, 3×3×3 k-mesh, bands at 5 k-points, spin-polarised): 62 s on 16 vCPUs (Intel Xeon)."]}}